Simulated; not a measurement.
{"formula": "Ca3Cu8Sn4", "space_group": "P6_3mc", "property": "core-level shift in X-ray photoemission", "of": {"line": "Sn 3d", "reference": "white tin, in space group 141"}, "method": {"name": "r²SCAN without spin–orbit coupling, with a core electron lifted to the Fermi level on one atom in a supercell of 60 atoms, and the valence electrons relaxed (ΔSCF). Our own script subtracts the reference crystal's result", "program": "VASP 6.6.1", "known_error": "In our tests on 43 lines of metals it missed the measured shifts by 0.3 eV on average, and Pd's and Pt's in intermetallics were about 0.6 too high."}, "notes": ["The sites of Sn are numbered as the structure lists them, and a value without a site is the mean over its atoms.", "A positive shift is a higher binding energy than the reference's. The initial-state part is from the level's depth in the ground state, and the screening part is positive where the hole is screened less well than in the reference. Satellites, vibrations and surfaces are left out.", "The level's depth is from the crystal's own cell, and the screening part from two runs of the supercell with the same settings, with the hole and without. There the hole's atom is a species of its own, and the others may have softer PAW files.", "The reference was calculated at its measured structure."], "values": {"binding_energy_from_the_fermi_level_eV": 484.59, "binding_energy_shift_eV": -0.31, "initial_state_part_eV": -0.41, "screening_part_eV": 0.1, "binding_energy_from_the_fermi_level_by_site_eV": {"Sn1": 484.31, "Sn2": 484.68}, "binding_energy_shift_by_site_eV": {"Sn1": -0.59, "Sn2": -0.22}, "initial_state_part_by_site_eV": {"Sn1": -0.59, "Sn2": -0.35}, "screening_part_by_site_eV": {"Sn1": 0.0, "Sn2": 0.13}, "counted_from": "the Fermi level", "reference_counted_from": "the Fermi level"}, "structure": {"cell": {"a": 9.098, "c": 7.667}, "sites": [["Ca", "6c", 0.4755, 0.5245, 0], ["Cu", "2a", 0, 0, 0.2232], ["Cu", "2b", "1/3", "2/3", 0.3352], ["Cu", "6c", 0.101, 0.899, 0.9752], ["Cu", "6c", 0.1626, 0.8374, 0.6664], ["Sn", "2b", "1/3", "2/3", 0.6926], ["Sn", "6c", 0.1685, 0.8315, 0.2927]], "relaxed_in": "r²SCAN", "starting_structure": "a calculated one from the Materials Project"}, "ground_state": {"method": "r²SCAN", "program": "our DFT code", "energy_above_hull_meV_per_atom": 5, "magnetic_order": "none"}, "run_times": {"this_property": ["VASP, r²SCAN ground state with its core levels, 2 runs: 51 s (2 atoms, 4,320 k-points) and 19 min (30 atoms, 252 k-points) on 16 vCPUs (AMD EPYC).", "VASP, r²SCAN ΔSCF core-level binding energy from a ground state and a core-hole run, 3 runs: from 2.8 min (32 atoms, 3×3×3 k-mesh) to 33 min (60 atoms, 32 k-points) on 16 vCPUs, summing to 65 min.", "Together these used 22 vCPU-hours.", "Its runs, timed or not, include those on its reference."]}}